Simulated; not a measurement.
{"formula": "Cs4Ca3F10", "space_group": "I4/mmm", "property": "spin–orbit splittings at the band edges", "method": {"name": "r²SCAN with spin–orbit coupling", "program": "dft", "known_error": "In our tests on 11 semiconductors with no atom heavier than tellurium, r²SCAN's split-off energies were typically 5% under the measured ones (in Carrier and Wei, arXiv:cond-mat/0403409), while its gaps are usually too narrow, and its spin splittings have had only one test against measurement (Sakano et al., arXiv:1205.3005)."}, "notes": ["The bands, and so the gap, were made self-consistent with spin–orbit coupling, with no atom moved.", "The crystal has an inversion, which with time reversal keeps every level twofold, so no band's spins are split.", "Coordinates of k are in the reciprocal axes of the conventional cell.", "The remaining notes are on the crystal's structure and ground state.", "The gap of a halide in r²SCAN is typically 25 to 35% too narrow, by our tests."], "structure": {"cell": {"a": 4.508, "c": 32.918}, "sites": [["Cs", "4e", 0, 0, 0.2957], ["Cs", "4e", 0, 0, 0.4315], ["Ca", "2a", 0, 0, 0], ["Ca", "4e", 0, 0, 0.1377], ["F", "4c", 0, 0.5, 0], ["F", "4e", 0, 0, 0.0687], ["F", "4e", 0, 0, 0.2056], ["F", "8g", 0, 0.5, 0.1374]], "relaxed_in": "r²SCAN", "starting_structure": "a calculated one from the Alexandria database"}, "values": {"r²SCAN_gap_without_the_coupling_eV": 7.24, "r²SCAN_gap_with_the_coupling_eV": 7.24, "valence_top_at": "zone-boundary point k = (0.5, 0.5, 0)", "conduction_bottom_at": "Γ", "valence_spin_splitting_meV": 0, "valence_spin_splitting_coefficient_α_eV_Å": 0, "conduction_spin_splitting_meV": 0, "conduction_spin_splitting_coefficient_α_eV_Å": 0}, "ground_state": {"method": "r²SCAN", "program": "dft", "energy_above_hull_meV_per_atom": 0, "magnetic_order": "none"}, "notes_on_the_results": {"notes": ["Without the coupling, neither edge is a threefold level that lies clear of the other bands, so no split-off energy is given."]}, "run_times": {"this_property": ["r²SCAN+SOC single point with band energies (17 atoms, 25 k-points, with a search for the band edges over many further k-points): 16 s on 16 vCPUs (Intel Xeon)."]}}